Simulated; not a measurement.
{"formula": "MnCrTe4", "space_group": "P2/m", "property": "electric field gradients and quadrupole couplings", "method": {"name": "r²SCAN+rVV10", "program": "dft", "known_error": "In our tests on 74 crystals, none a known magnet or with a U, 83 quadrupole couplings lay typically 10% from the measured ones, but small ones can be far off, and in four salts with nearly degenerate d orbitals Fe's Mössbauer splittings were mostly 1.6 to 3 times too large."}, "notes": ["The gradients are for atoms at rest. Vzz is the tensor's principal value of largest size. A coupling is the size of eQVzz/h, for the isotope's tabulated quadrupole moment Q (Stone, IAEA, INDC(NDS)-0833, 2021). A site's number counts its element's sites in the structure's order.", "Spin–orbit coupling is left out, which can move the gradients at and beside Te. In our tests it moved some heavy elements' by next to nothing, and Bi's in Bi₂Se₃ by over half.", "The gradients are those of the magnetic state, whose order, uneven filling of the orbitals or slight distortion can give a site a gradient or an asymmetry that the structure's symmetry forbids. Where it makes a site's atoms differ, the largest is given. An NQR line leaves out the hyperfine field of that order, which would split it.", "The remaining notes are on the crystal's structure and ground state.", "r²SCAN+rVV10 can give a metal moments that are too large, or that the real one lacks, and can choose the wrong order."], "caution": "Some of these results are doubtful; see the notes after them.", "values": {"sites": {"Mn": {"Vzz_1e21_V_per_m2": 0.51, "asymmetry": 0.96, "Vzz_axis": "at 77° to its shortest bond (to Te)", "isotope": "55Mn", "quadrupole_coupling_size_MHz": 4.1, "highest_NQR_line_MHz": 1.09}, "Cr": {"Vzz_1e21_V_per_m2": 0.46, "asymmetry": 0.08, "isotope": "53Cr", "quadrupole_coupling_size_MHz": 1.65, "highest_NQR_line_MHz": 0.827}, "Te1": {"Vzz_1e21_V_per_m2": 15.7, "asymmetry": 0.01}, "Te2": {"Vzz_1e21_V_per_m2": -13.3, "asymmetry": 0.54}}}, "structure": {"cell": {"a": 5.943, "b": 3.922, "c": 6.769, "beta": 90.23}, "sites": [["Mn", "1a", 0, 0, 0], ["Cr", "1f", 0, 0.5, 0.5], ["Te", "2m", 0.2534, 0, 0.335], ["Te", "2n", 0.2461, 0.5, 0.8354]], "relaxed_in": "r²SCAN+rVV10", "starting_structure": "a calculated one from the Alexandria database"}, "ground_state": {"method": "r²SCAN+rVV10", "program": "dft", "energy_above_hull_meV_per_atom": 0, "magnetic_order": "antiferromagnetic", "kind_of_order_is_decided_in_this_method": false}, "notes_on_the_results": {"notes": ["By Löwdin's projections, Mn's d orbitals hold 5.53 electrons, and dxy + dx²−y² − (dxz + dyz)/2 − dz² is 0.00, with z along the axis of Vzz. These counts move charge from anions to cations, so they compare only between sites with like neighbours, and to about 0.03 electron. A positive imbalance makes Vzz more positive, but uneven p orbitals, which aren't counted, often outweigh it.", "At Cr, Te1 and Te2, a coarser mesh of k-points may change the gradient by up to a quarter, or by 0.04 × 10²¹ V/m² where it is small.", "Where the asymmetry is near 1, Vzz's sign and axis say little.", "The remaining notes are on the crystal's structure and ground state.", "The magnetic order is undecided, since the lowest states are too close to rank with confidence."]}, "run_times": {"this_property": ["r²SCAN+rVV10 single point with electric field gradients, 2 runs (12 atoms, spin-polarised): 43 s (270 k-points) and 89 s (576 k-points) on 16 vCPUs (AMD EPYC).", "r²SCAN+rVV10 single point (12 atoms, 270 k-points, spin-polarised): 54 s on 16 vCPUs (AMD EPYC).", "Together these used 50 vCPU-minutes."]}}